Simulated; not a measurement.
{"formula": "La7YAl8O24", "space_group": "Pm-3m", "property": "relaxed structure and formation energy", "method": {"name": "r²SCAN", "program": "dft", "known_error": "On oxides and halides in our tests, it missed measured formation enthalpies by 0.07 eV per atom and volumes by 1% on average. Its competing phases and elements may have used one too. Put on one zero, their energies agreed within 0.13 meV per atom in nine of ten, but about one magnetic run in fifty ended in another state."}, "notes": ["A learned potential took the relaxation's first steps, and DFT finished it. No distortion of lower symmetry was looked for, except any that an order of spins or orbitals brings, so the crystal may be unstable against one.", "The hull is built from a list of measured and predicted phases of these elements, in the same method. Most of those were relaxed by a learned potential and then loosely by DFT, which in a few left the potential's cell as it was.", "In our tests the cohesive energies of 22 transition metals missed by 0.4 eV per atom on average, and a compound carries its elements' errors in proportion.", "A label such as La1 counts that element's sites, in the structure's order.", "The formation energy is relative to double hcp La, hcp Y (ferromagnetic in r²SCAN, unlike the real metal; the moments lower that metal by about 40 meV per Y atom), fcc Al and O₂ molecules.", "Our list of phases has no other structure of this formula, so none was compared.", "The relaxed crystal is itself among the listed phases, one from the Materials Project.", "The gap in r²SCAN is typically 20 to 30% too narrow, by our tests."], "caution": "Some of these results are doubtful; see the notes after them.", "values": {"formation_energy_eV_per_atom": -3.6, "energy_above_hull_meV_per_atom": 20, "cohesive_energy_eV_per_atom": 6.81, "band_gap_eV": 3.93, "density_g_per_cm3": 6.41, "volume_Å3_per_atom": 10.76, "magnetic_order": "none", "dimensions_of_bonding": 3, "is_polar": false, "nearest_neighbours_Å": {"Al–O": 1.88, "Y–O": 2.64, "La–O": 2.66}, "neighbours": {"La1, La2 and La3": "12 O at 2.66 to 2.70 Å [LaO₁₂ cuboctahedron]", "Y": "12 O at 2.64 Å [YO₁₂ cuboctahedron]", "Al": "6 O (3 at 1.88 and 3 at 1.90 Å) [AlO₆ octahedron]", "O1": "2 Al at 1.90 Å (179° apart) and 4 La (1 at 2.66, 2 at 2.67 and 1 at 2.68 Å)", "O2": "2 Al at 1.88 Å (179° apart), 1 Y at 2.64 Å and 3 La (2 at 2.67 and 1 at 2.70 Å)"}, "shortest_distances_of_other_pairs_Å": {"Y–Al": 3.25, "La–Al": 3.26, "Al–Al": 3.75, "La–La": 3.77, "La–Y": 3.77}, "lowest_mixture_of_other_formulas": [{"formula": "LaAlO3", "space_group": "R-3c", "share_of_atoms": 0.875, "formation_energy_eV_per_atom": -3.617, "structure_is_from": "the Materials Project"}, {"formula": "YAlO3", "space_group": "Pnma", "share_of_atoms": 0.125, "formation_energy_eV_per_atom": -3.638, "structure_is_from": "the Materials Project"}], "energy_above_that_mixture_meV_per_atom": 20}, "structure": {"cell": {"a": 7.549}, "sites": [["La", "1a", 0, 0, 0], ["La", "3c", 0, 0.5, 0.5], ["La", "3d", 0.5, 0, 0], ["Y", "1b", 0.5, 0.5, 0.5], ["Al", "8g", 0.2514, 0.2514, 0.2514], ["O", "12i", 0, 0.2506, 0.2506], ["O", "12j", 0.5, 0.253, 0.253]], "relaxed_in": "r²SCAN", "before_relaxation": {"source": "a calculated one from the Materials Project", "space_group": "Pm-3m", "cell": {"a": 7.602}, "sites": [["La", "1a", 0, 0, 0], ["La", "3c", 0, 0.5, 0.5], ["La", "3d", 0.5, 0, 0], ["Y", "1b", 0.5, 0.5, 0.5], ["Al", "8g", 0.2511, 0.2511, 0.2511], ["O", "12i", 0, 0.2503, 0.2503], ["O", "12j", 0.5, 0.2524, 0.2524]]}}, "notes_on_the_results": {"notes": ["Through its 12 O, La1 shares faces with 6 La and 8 Al, and corners with 12 La. Through its 12 O, La2 shares faces with 4 La, 2 Y and 8 Al, and corners with 12 La. Through its 12 O, La3 shares faces with 6 La and 8 Al, and corners with 8 La and 4 Y. Through its 12 O, Y shares faces with 6 La and 8 Al, and corners with 12 La. Through its 6 O, Al shares faces with 7 La and 1 Y, and corners with 6 Al (Al–O–Al 179°).", "No moments survive from a start with parallel spins.", "Whether the band gap is direct is left open, since the calculated cell is nearly 8 copies of a smaller one, whose bands it folds together."]}, "run_times": {"relaxation_and_ground_state": ["The learned potential PET-MAD, first guess at the structure, which DFT may not use (40 atoms): 11 s on 4 vCPUs (AMD EPYC).", "r²SCAN single point, 2 runs (40 atoms): 12 s (3×3×3 k-mesh, spin-polarised) and 14 s (5×5×5 k-mesh) on 4 vCPUs.", "r²SCAN relaxation (40 atoms, 3×3×3 k-mesh, 5 steps): 11 s on 4 vCPUs (Intel Xeon 6975P-C).", "r²SCAN single point with band energies, 2 runs (40 atoms, 3×3×3 k-mesh): 8 s (bands at 2 k-points) and 29 s (bands at 14 k-points) on 4 vCPUs.", "Together these used 5.7 vCPU-minutes."]}}